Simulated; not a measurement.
{"formula": "BaAsS2", "space_group": "P2_1/c", "property": "relaxed structure and formation energy", "method": {"name": "r²SCAN+rVV10", "program": "dft", "known_error": "On compounds with a large volume per atom in our tests, it missed measured formation enthalpies by 0.06 eV per atom and volumes by 1.7% on average. Its competing phases and elements may have used any of our builds. Put on one zero, their energies agreed within 0.13 meV per atom in nine of ten, but about one magnetic run in fifty ended in another state."}, "notes": ["The hull is built from a list of measured and predicted phases of these elements, in the same method. Most of those were relaxed by a learned potential and then loosely by DFT, which in a few left the potential's cell as it was.", "A label such as S1 counts that element's sites, in the structure's order.", "The formation energy is relative to bcc Ba, grey As and orthorhombic S₈.", "Our list of phases has no other structure of this formula, so none was compared.", "The gap in r²SCAN+rVV10 is typically 20 to 30% too narrow, by our tests."], "caution": "Some of these results are doubtful; see the notes after them.", "values": {"formation_energy_eV_per_atom": -1.361, "energy_above_hull_meV_per_atom": 27, "cohesive_energy_eV_per_atom": 4.22, "band_gap_eV": 1.52, "gap_is_direct": false, "least_direct_gap_eV": 1.59, "density_g_per_cm3": 4.15, "volume_Å3_per_atom": 27.64, "magnetic_order": "none", "dimensions_of_bonding": 3, "is_polar": false, "nearest_neighbours_Å": {"As–S": 2.24, "Ba–S": 3.1}, "neighbours": {"Ba": "7 S at 3.10 to 3.41 Å and 3 As (1 at 3.68, 1 at 3.75 and 1 at 3.80 Å) [1 more As at 4.20 Å]", "As": "2 S at 2.24 and 2.27 Å (104° apart), 1 As at 2.55 Å and 3 Ba (1 at 3.68, 1 at 3.75 and 1 at 3.80 Å)", "S1": "1 As at 2.27 Å and 4 Ba at 3.27 to 3.41 Å", "S2": "1 As at 2.24 Å and 3 Ba (1 at 3.10, 1 at 3.15 and 1 at 3.17 Å)"}, "lowest_mixture_of_other_formulas": [{"formula": "Ba2As2S5", "space_group": "Pca2_1", "share_of_atoms": 0.75, "formation_energy_eV_per_atom": -1.307, "structure_is_from": "the Materials Project"}, {"formula": "BaS", "space_group": "Fm-3m", "share_of_atoms": 0.167, "formation_energy_eV_per_atom": -2.448, "structure_is_from": "the Materials Project"}, {"formula": "As", "share_of_atoms": 0.083}], "energy_above_that_mixture_meV_per_atom": 27}, "structure": {"cell": {"a": 5.675, "b": 8.088, "c": 9.677, "beta": 95.41}, "sites": [["Ba", "4e", 0.1176, 0.0357, 0.2684], ["As", "4e", 0.4768, 0.1534, 0.9713], ["S", "4e", 0.135, 0.724, 0.5059], ["S", "4e", 0.3893, 0.1255, 0.742]], "relaxed_in": "r²SCAN+rVV10", "before_relaxation": {"source": "a calculated one from the Alexandria database", "space_group": "P2_1/c", "cell": {"a": 5.679, "b": 8.276, "c": 9.951, "beta": 94.82}, "sites": [["Ba", "4e", 0.1111, 0.0258, 0.2648], ["As", "4e", 0.4801, 0.1553, 0.9782], ["S", "4e", 0.1269, 0.7239, 0.5022], ["S", "4e", 0.3954, 0.1418, 0.7517]]}}, "notes_on_the_results": {"notes": ["DFT reaches this structure both by itself and after a learned potential has taken the relaxation's first steps. Its relaxation looked for no distortion of lower symmetry, except any that an order of spins or orbitals brings. A separate calculation of its harmonic phonons, in the same method, gave an imaginary mode. That may mean that the crystal would distort at 0 K. These values are for the structure as given.", "Through its 7 S, Ba shares faces with 2 Ba, edges with 2 Ba, and corners with 8 Ba. That count leaves out As.", "The relaxed crystal is itself among the listed phases, one from Alexandria.", "No moments survive from a start with parallel spins.", "The band gap is indirect, from the zone-boundary point k = (0.5, 0.5, −0.5) to a point near k = (0.5, 0.35, 0). The least direct gap lies at the zone-boundary point k = (0.5, 0, 0). Here k is in the reciprocal axes of the conventional cell."]}, "run_times": {"relaxation_and_ground_state": ["The learned potential PET-MAD, first guess at the structure, which DFT may not use (16 atoms): 13 s on 4 vCPUs (AMD EPYC).", "r²SCAN+rVV10 single point, 3 runs (16 atoms): from 9 s to 10 s (both of those: 24 k-points, spin-polarised) on 16 vCPUs (AMD EPYC), summing to 28 s.", "r²SCAN+rVV10 relaxation, 2 runs (16 atoms, 7 steps): 11 s (16 k-points) and 12 s (24 k-points) on 16 vCPUs (AMD EPYC).", "r²SCAN+rVV10 single point with band energies, 2 runs (16 atoms, 24 k-points): 13 s (bands at 71 k-points) and 13 s (bands at 34 k-points) on 16 vCPUs (AMD EPYC).", "r²SCAN+rVV10 single point with band energies (16 atoms, 24 k-points, bands at 9 k-points): 17 s on 4 vCPUs (AMD EPYC).", "Together these used 23 vCPU-minutes."]}}